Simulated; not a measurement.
{"formula": "Ti3Nb3Ir2", "space_group": "R32", "property": "plasma frequency and Fermi velocity", "method": {"name": "r²SCAN", "program": "The DFT code and BoltzTraP2 26.3.1", "known_error": "In our tests on 28 metals, its plasma frequencies missed the measured ones by 13% in the median and were mostly too high, most of all in the magnets Fe and FeSn, at 1.7 and 2.6 times the measured."}, "notes": ["BoltzTraP2 interpolated the bands from 170 irreducible k-points. The sums over the Fermi surface are at 300 K, without spin–orbit coupling. The plasma frequency is Drude's, unscreened. All electrons are taken to have one mean free path λ, which isn't calculated. Correlations that make electrons heavier are left out."], "values": {"plasma_frequency_eV": 3.5, "rms_fermi_velocity_1e5_m_per_s": 3.65, "resistivity_times_mean_free_path_1e-16_ohm_m2": 15.5, "lowest_plasma_frequency_eV": 3.43, "highest_plasma_frequency_eV": 3.63, "resistivity_times_mean_free_path_along_best_axis_1e-16_ohm_m2": 14.1, "resistivity_times_mean_free_path_along_worst_axis_1e-16_ohm_m2": 16.3}, "structure": {"cell": {"a": 7.159, "c": 8.787}, "sites": [["Ti", "9d", 0.2464, 0, 0], ["Nb", "9e", 0.7459, 0, 0.5], ["Ir", "6c", 0, 0, 0.252]], "relaxed_in": "r²SCAN", "starting_structure": "a calculated one from the Open Quantum Materials Database"}, "ground_state": {"method": "r²SCAN", "program": "dft", "energy_above_hull_meV_per_atom": 0, "magnetic_order": "none"}, "notes_on_the_results": {"notes": ["The plasma frequency is 3.43 eV in the ab plane and 3.63 along c, with a root mean square of 3.50. On their own k-mesh, these sums have 0.57 states per eV and atom at the Fermi level.", "The resistivity times λ is 16.3 × 10⁻¹⁶ Ω m² in the ab plane and 14.1 along c, with a harmonic mean of 15.5."]}, "run_times": {"this_property": ["r²SCAN single point with band energies (8 atoms, 500 k-points, bands at 85 k-points): 22 s on 4 vCPUs (AMD EPYC).", "r²SCAN single point with band energies, 2 runs (8 atoms, 500 k-points): 13 s (bands at 170 k-points) and 15 s (bands at 320 k-points) on 16 vCPUs (AMD EPYC).", "BoltzTraP2, band interpolation and Boltzmann transport, 2 runs (8 atoms, 6 bands): 5 s (85 irreducible k-points) and 5 s (170 irreducible k-points) on 4 vCPUs (AMD EPYC).", "Together these used 9.6 vCPU-minutes."]}}